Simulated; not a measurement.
{"formula": "CrRu3Ga2", "space_group": "P4/mmm", "property": "optical response and colour of a metal", "method": {"name": "r²SCAN", "program": "dft", "known_error": "In our tests on 21 metals, its reflectance near 633 nm missed the measured one by 4 percentage points in the median, but by 19 to 28 in copper, TiN and AuAl₂, and in an earlier test by 38 in VN."}, "notes": ["The spectrum is that of independent particles, without local fields or spin–orbit coupling. The free electrons' damping isn't calculated, but taken as 0.1 eV. The transitions between bands are smeared by 0.1 eV, and their lifetimes, which would smooth peaks and dips, are left out.", "A reflectance is a flat surface's at normal incidence, and the colour is that of its mirror reflection in daylight. They and ε are means over polarisations. The film is free-standing and has that mean ε, and the sunlight is AM1.5G. The sphere is far smaller than the wavelength, and a value for a range is a mean over photon energy. The dip is the lowest clear local minimum from 390 to 750 nm, and its place is only rough.", "These are the figures of the magnetic order that is given, and can change much with that order. The plasma energy and colour can be far off if the moments are false.", "The lowest plasmon is taken as the first energy at which ε₁ rises through zero with an ε₂ under 2, or under 5 if that zero is sharp. The strongest peak of energy loss can lie far higher. Over 8 eV ε₁ often grazes zero, so the plasmon can be many eV wide, and another zero could have counted. Its energy hasn't been tested against measurement.", "The remaining notes are on the crystal's structure and ground state.", "r²SCAN puts the magnetic metals Cr, Fe and Co too low in energy beside many of their compounds, so one that has been made can seem unstable, most of all where that element is among its competing phases.", "r²SCAN can give a metal moments that are too large, or that the real one lacks, and can choose the wrong order."], "values": {"unscreened_plasma_energy_of_free_electrons_eV": 4.92, "least_unscreened_plasma_energy_over_polarisations_eV": 3.9, "polarisation_of_plasmon_and_onset": "across c", "lowest_plasmon_eV": 20.21, "interband_onset_eV": null, "reflectance_percent": {"450 nm": 55, "550 nm": 54, "633 nm": 58, "650 nm": 58}, "permittivity_at_633_nm": {"ε1": 0.99, "ε2": 27}, "dip_in_reflectance": {"wavelength_nm": 510, "reflectance_percent": 52}, "interband_ε2": {"0.5 eV": 59, "0.75 eV": 32, "1 eV": 28, "1.25 eV": 26, "1.5 eV": 30, "2 eV": 26, "3 eV": 20, "5 eV": 8.3}, "colour_CIELAB": {"L*": 79, "a*": 4, "b*": 0, "C*": 4}, "sunlight_absorbed_by_an_opaque_piece_percent": 41, "daylight_through_a_10_nm_film_percent": 20, "width_of_hyperbolic_range_eV": 0.0, "absorption_of_a_small_sphere_in_water_um2_per_um3": {"400 to 700 nm": 11, "700 to 1350 nm": 4.7}, "mean_interband_ε2_from_800_to_2500_nm": 32}, "structure": {"cell": {"a": 2.975, "c": 9.039}, "sites": [["Cr", "1a", 0, 0, 0], ["Ru", "1d", 0.5, 0.5, 0.5], ["Ru", "2h", 0.5, 0.5, 0.1644], ["Ga", "2g", 0, 0, 0.3348]], "relaxed_in": "r²SCAN", "starting_structure": "a calculated one from the Alexandria database"}, "ground_state": {"method": "r²SCAN", "program": "dft", "energy_above_hull_meV_per_atom": 24, "magnetic_order": "ferromagnetic"}, "notes_on_the_results": {"notes": ["The free electrons' plasma energy is 4.92 eV (5.4 across c and 3.9 along c). The plasmon is given for light polarised across c, where the crystal conducts best. That polarisation's ε₁ first rises through zero at 1.21 eV, but with an ε₂ of 21 that is too damped to count as a plasmon. The lowest zero that is sharp, or has little loss, is the plasmon at 20.21 eV.", "For light polarised across c, the ε₂ of the transitions between bands is already over 1 at 0.3 eV, the lowest energy that is looked at, so no onset is given. A clear window, in which it stays under 1 just above the plasmon, is looked for only where the plasmon lies under 5 eV.", "At 633 nm, by axis, ε is 3.0 + 27i across c and −3.0 + 27i along c. Depending on the polarisation, it reflects 57% across c and 61% along c, a contrast of 4 points.", "The absorption of a small sphere of it in water has no strong, clear peak between 0.5 and 5 eV, but rises to 64 μm² per μm³ by 5 eV. The sphere's plasmon needs ε₁ near −3.5 and a small ε₂.", "From 0.63 eV to 1.20 eV, ε₁ is negative for one polarisation and positive for another, and that is the widest of several such stretches. But to count as hyperbolic it has to be larger in size than ε₂ in both, and no such range is 0.05 eV wide. Within that stretch it comes nearest at 1.00 eV, where ε is −15 + 26i across c and 14 + 39i along c."]}, "run_times": {"this_property": ["r²SCAN single point with independent-particle optics (6 atoms, 1,152 k-points, 92 bands, k·p interpolation between the k-points, spin-polarised): 1.8 min on 4 vCPUs (AMD EPYC)."]}}